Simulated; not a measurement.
{"formula": "Ba2PdSb2", "space_group": "C2/m", "property": "electric field gradients and quadrupole couplings", "method": {"name": "r²SCAN+rVV10", "program": "our DFT code", "known_error": "In our tests on 74 crystals, 83 quadrupole couplings of various elements lay typically 10% from the measured ones, and within 25% four times in five, though small ones can be far off."}, "notes": ["The gradients are for atoms at rest. Vzz is the tensor's principal value of largest size. A coupling is the size of eQVzz/h, for the isotope's tabulated quadrupole moment Q (Stone, IAEA, INDC(NDS)-0833, 2021). A site's number counts its element's sites in the structure's order.", "Spin–orbit coupling is left out, which can move the gradients at and beside Sb. In our tests it moved some heavy elements' by next to nothing, and Bi's in Bi₂Se₃ by over half.", "The gradient at Pd is what is left of large parts that cancel. In our repeats of gradients over 0.3 × 10²¹ V/m² that passed our other checks, our DFT code's and VASP's sizes differed by over a quarter at 3 of 36 sites of Pd and 12 of 55 of Pt."], "caution": "Some of these results are doubtful; see the notes after them.", "values": {"sites": {"Ba1": {"Vzz_1e21_V_per_m2": -7.9, "asymmetry": 0.13, "isotope": "137Ba", "quadrupole_coupling_size_MHz": 45.1, "highest_NQR_line_MHz": 22.6}, "Ba2": {"Vzz_1e21_V_per_m2": -4.18, "asymmetry": 0.96, "isotope": "137Ba", "quadrupole_coupling_size_MHz": 23.8, "highest_NQR_line_MHz": 13.6}, "Pd": {"Vzz_1e21_V_per_m2": -7.85, "asymmetry": 0.98, "isotope": "105Pd", "quadrupole_coupling_size_MHz": 125, "highest_NQR_line_MHz": 33.2}, "Sb1": {"Vzz_1e21_V_per_m2": 27.8, "asymmetry": 0.62, "Vzz_axis": "towards a neighbouring Sb", "isotope": "121Sb", "quadrupole_coupling_size_MHz": 364, "highest_NQR_line_MHz": 103}, "Sb2": {"Vzz_1e21_V_per_m2": 11.7, "asymmetry": 0.62, "Vzz_axis": "along b", "isotope": "121Sb", "quadrupole_coupling_size_MHz": 153, "highest_NQR_line_MHz": 43.1}}}, "structure": {"cell": {"a": 12.696, "b": 4.523, "c": 12.416, "beta": 110.1}, "sites": [["Ba", "4i", 0.0806, 0, 0.3983], ["Ba", "4i", 0.3062, 0, 0.8627], ["Pd", "4i", 0.4247, 0, 0.187], ["Sb", "4i", 0.0439, 0, 0.9066], ["Sb", "4i", 0.3427, 0, 0.3557]], "relaxed_in": "r²SCAN+rVV10", "starting_structure": "a calculated one from the Alexandria database"}, "ground_state": {"method": "r²SCAN+rVV10", "program": "our DFT code", "energy_above_hull_meV_per_atom": 41, "magnetic_order": "none"}, "notes_on_the_results": {"notes": ["By Löwdin's projections, Sb1's p orbital along the axis of Vzz holds 0.98 electrons, and the two across it 1.30 each on average; Sb2's p orbital along the axis of Vzz holds 1.21 electrons, and the two across it 1.31 each on average. These counts move charge from anions to cations, so they compare only between sites with like neighbours, and to about 0.03 electron. In our tests such counts followed large changes of a gradient, but not always those of about 10%.", "At Ba1, Ba2 and Pd, a coarser mesh of k-points may change the gradient by up to a quarter, or by 0.04 × 10²¹ V/m² where it is small.", "Where the asymmetry is near 1, Vzz's sign and axis say little."]}, "run_times": {"this_property": ["Our DFT code, r²SCAN+rVV10 single point with electric field gradients, 2 runs (10 atoms): 29 s (675 k-points) and 40 s (1,152 k-points) on 16 vCPUs (AMD EPYC).", "Our DFT code, r²SCAN+rVV10 single point (10 atoms, 288 k-points): 22 s on 16 vCPUs (AMD EPYC).", "Together these used 24 vCPU-minutes."]}}